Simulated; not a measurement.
{"formula": "Pt3Bi2Sb2", "space_group": "P2_1/c", "property": "orbital make-up of the electronic states", "method": {"name": "r²SCAN, with Löwdin's projections of the states", "program": "our DFT code", "known_error": "In our tests on 61 crystals, our DFT code and VASP agreed within 0.05 eV on a centre and 1 point on a share nine times in ten, but another choice of orbitals often changes a share by 10 to 60% of itself, and typically moves a centre by 0.1 eV, or by 0.3 for an early metal's d and 0.7 for a metal's p."}, "notes": ["Our DFT code projects the states on free atoms' orbitals, made orthogonal by Löwdin's method, and our own script averages over energy, so counts and shares are approximate.", "A shell's centre is the mean energy of the middle 80% of its filled states, over all its element's atoms, and its marks are the means around their 10% and 90% points. Its count includes its share of the bonds, so a formally empty shell has one too.", "Energies are from the Fermi level, and states are counted down to −12 eV, or −17 for Bi 6s, Bi 6p, Sb 5s and Sb 5p. A shell may have gaps between its marks, so its centre is a mean and needn't be a level. Weight in a distant band can pull a mark far out, and the centre too.", "Densities of states are of both spins, and are converged to about 5%, except beside narrow peaks and in dips. Those at the Fermi level are averaged over about 0.1 eV, so beside a steep edge they take in its tail.", "The rest of the states lies in shells that aren't named, such as most elements' outer s, or in no orbital, as between the atoms. Most metals' empty p shells aren't projected on, so their neighbours' counts and shares take in part of that weight.", "These states are calculated without spin–orbit coupling, which would split Bi 6p, Pt 5d and Sb 5p."], "structure": {"cell": {"a": 6.821, "b": 7.253, "c": 7.078, "beta": 106.95}, "sites": [["Pt", "2a", 0, 0, 0], ["Pt", "4e", 0.2774, 0.0309, 0.7437], ["Bi", "4e", 0.1385, 0.6594, 0.8828], ["Sb", "4e", 0.3714, 0.1539, 0.1192]], "relaxed_in": "r²SCAN", "starting_structure": "a calculated one from the Alexandria database"}, "values": {"filled_shells": {"Pt 5d": {"electrons_per_atom": 9.0, "centre_eV": -3.71, "lower_mark_eV": -5.4, "upper_mark_eV": -1.9}, "Bi 6s": {"electrons_per_atom": 1.9, "centre_eV": -11.11, "lower_mark_eV": -12.5, "upper_mark_eV": -4.9}, "Bi 6p": {"electrons_per_atom": 3.1, "centre_eV": -3.42, "lower_mark_eV": -6.4, "upper_mark_eV": -0.7}, "Sb 5s": {"electrons_per_atom": 1.7, "centre_eV": -9.72, "lower_mark_eV": -11.3, "upper_mark_eV": -3.1}, "Sb 5p": {"electrons_per_atom": 3.2, "centre_eV": -3.82, "lower_mark_eV": -6.4, "upper_mark_eV": -0.8}}, "states_at_the_fermi_level_per_eV_per_atom": 0.4, "mean_states_per_eV_per_atom_in_ranges_from_the_fermi_level": {"−1.5 to 0 eV": 0.48, "−0.3 to 0 eV": 0.41, "0 to 0.3 eV": 0.43, "0 to 1.5 eV": 0.43}, "shares_at_the_fermi_level_percent": {"Sb 5p": 31, "Pt 5d": 28, "Bi 6p": 26, "Sb 5s": 5, "Bi 6s": 3, "the rest": 7}, "states_at_the_fermi_level_per_eV_per_atom_of_its_element": {"Pt 5d": 0.26, "Bi 6s": 0.046, "Bi 6p": 0.37, "Sb 5s": 0.067, "Sb 5p": 0.44}}, "ground_state": {"method": "r²SCAN", "program": "our DFT code", "energy_above_hull_meV_per_atom": 61, "magnetic_order": "none"}, "notes_on_the_results": {"notes": ["Within 1.5 eV of the Fermi level the density of states, per eV and atom and averaged over about 0.1 eV, is highest (0.64) at −0.85 eV. Within 1.5 eV of the Fermi level it is lowest (0.34) at +1.15 eV."]}, "run_times": {"this_property": ["Our DFT code, r²SCAN single point with density of states (14 atoms, 180 k-points, 900-point k-mesh for the density of states): 66 s on 16 vCPUs (AMD EPYC)."]}}